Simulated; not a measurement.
{"formula": "FePO4", "space_group": "Pnma", "property": "refractive index and optical absorption", "method": {"name": "r²SCAN+U by independent particles, moved to HSE06's gap, without excitons, local fields, phonons or spin–orbit coupling", "program": "dft", "known_error": "We have no test on magnets, and in our tests on 54 other crystals with direct gaps over 1.2 eV, it missed the refractive index measured below the gap by 3% on average."}, "notes": ["In a magnet one shift for all transitions is crude, and those within an ion's own shell, which colour many such crystals, are missing.", "The onsets share the error of HSE06's gap. In our tests on 44 magnetic insulators of 3d metals, HSE06 missed the measured gap, mostly an edge of absorption, by 0.7 eV on average, and was usually too wide.", "Coordinates of k are in the reciprocal axes of the conventional cell.", "The remaining notes are on the crystal's structure and ground state.", "In our tests on oxides, the gap in r²SCAN with a U missed measured ones by 0.5 eV on average, and was about as often too wide as too narrow.", "r²SCAN+U can choose the wrong magnetic order, or give one to a crystal that really has none."], "values": {"refractive_index_at_long_wavelengths": 1.85, "electronic_permittivity": 3.43, "refractive_index_at_589_nm": 1.91, "refractive_index_at_589_nm_by_polarisation": {"along a": 1.95, "along b": 1.88, "along c": 1.9}, "birefringence_at_long_wavelengths": 0.06, "birefringence_at_589_nm": 0.069, "abbe_number": 19, "onset_of_direct_absorption_at_1_per_μm_eV": 3.94, "onset_above_band_gap_eV": 0.09, "onset_of_direct_absorption_at_10_per_μm_eV": 4.01, "direct_absorption_at_589_nm_per_μm": 0, "efficiency_of_an_ideal_solar_cell_0.5_μm_thick_by_direct_absorption_percent": 0.1}, "measured": ["Measured: refractive index 1.91 (heterosite, at 589 nm, greatest principal value, natural mineral, may contain Mn).", "Measured: refractive index 1.89 (heterosite, at 589 nm, middle principal value, natural mineral, may contain Mn).", "Measured: refractive index 1.86 (heterosite, at 589 nm, least principal value, natural mineral, may contain Mn)."], "structure": {"cell": {"a": 9.852, "b": 5.815, "c": 4.807}, "sites": [["Fe", "4c", 0.2258, 0.25, 0.0437], ["P", "4c", 0.4055, 0.25, 0.5964], ["O", "4c", 0.0561, 0.25, 0.8407], ["O", "4c", 0.3811, 0.25, 0.2858], ["O", "8d", 0.1692, 0.5452, 0.2435]], "relaxed_in": "r²SCAN+U (U = 2.5 eV on Fe)", "starting_structure": "a measured one from the Crystallography Open Database"}, "ground_state": {"method": "r²SCAN+U", "program": "dft", "energy_above_hull_meV_per_atom": 0, "magnetic_order": "antiferromagnetic"}, "notes_on_the_results": {"notes": ["Every transition is moved up by 1.10 eV, which makes the least direct gap 3.87 eV, as in HSE06. The band gap in HSE06 is 3.85 eV, and without phonons nothing is absorbed between the two.", "The transition across r²SCAN+U's least direct gap, at the zone-boundary point k = (0, 0.5, 0), is weak: its Kane energy 2|p|²/m is 0.02 eV, as a mean over polarisations (0.00 along a, 0.05 along b and 0.01 along c). That is summed over the 2 transitions within about 0.03 eV of the lowest. No transition at that point up to 3.0 eV higher has a mean Kane energy of 1 eV.", "Some polarisation reaches 1 per μm at 3.91 eV, and at 4.02 eV all of them do, a spread of 0.11 eV. By axis, it is first reached at 4.02 eV along a, 3.91 eV along b and 4.00 eV along c.", "Up to 11 eV, the mean ε₂, smoothed, has peaks of 3.3 at 4.6 eV, 2.8 at 5.8 eV and 1.3 at 6.9 eV."]}, "run_times": {"this_property": ["HSE06 single point (24 atoms, 32 k-points, spin-polarised): 50 s on 16 vCPUs (AMD EPYC).", "r²SCAN+U single point with independent-particle optics, 2 runs (24 atoms, 144 k-points, spin-polarised): 49 s (1 k-point for the optics, 56 empty bands) and 10 min (84 empty bands) on 16 vCPUs (AMD EPYC).", "Together these used 3.1 vCPU-hours."]}}